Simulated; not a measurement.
{"formula": "C21H23NO5S", "space_group": "P1", "property": "electric field gradients and quadrupole couplings", "method": {"name": "r²SCAN+rVV10", "program": "dft", "known_error": "In our tests on 74 crystals, 83 quadrupole couplings of various elements lay typically 10% from the measured ones, and within 25% four times in five, though small ones can be far off."}, "notes": ["The gradients are for atoms at rest. Vzz is the tensor's principal value of largest size. A coupling is the size of eQVzz/h, for the isotope's tabulated quadrupole moment Q (Stone, IAEA, INDC(NDS)-0833, 2021). A site's number counts its element's sites in the structure's order.", "Our tests had no ²H, and no ¹⁴N in a molecule. Where water or a CH₃, NH₃ or NH₄ group turns, a measured coupling is an average, and can be far smaller.", "The remaining notes are on the crystal's structure and ground state.", "In a crystal of molecules, the gap in r²SCAN+rVV10 was typically 35 to 45% narrower than by G₀W₀ in our tests."], "caution": "Some of these results are doubtful; see the notes after them.", "values": {"sites": {"C1": {"Vzz_1e21_V_per_m2": 3.66, "asymmetry": 0.57}, "C2": {"Vzz_1e21_V_per_m2": -2.61, "asymmetry": 0.19}, "C3": {"Vzz_1e21_V_per_m2": 0.62, "asymmetry": 0.2}, "C4": {"Vzz_1e21_V_per_m2": 3.04, "asymmetry": 0.09}, "C5": {"Vzz_1e21_V_per_m2": 4.71, "asymmetry": 0.13}, "C6": {"Vzz_1e21_V_per_m2": 3.28, "asymmetry": 0.28}, "C7": {"Vzz_1e21_V_per_m2": 2.99, "asymmetry": 0.19}, "C8": {"Vzz_1e21_V_per_m2": 3.49, "asymmetry": 0.15}, "C9": {"Vzz_1e21_V_per_m2": 2.18, "asymmetry": 0.58}, "C10": {"Vzz_1e21_V_per_m2": 3.29, "asymmetry": 0.04}, "C11": {"Vzz_1e21_V_per_m2": 3.46, "asymmetry": 0.12}, "C12": {"Vzz_1e21_V_per_m2": 2.49, "asymmetry": 0.84}, "C13": {"Vzz_1e21_V_per_m2": 0.79, "asymmetry": 0.62}, "C14": {"Vzz_1e21_V_per_m2": 3.54, "asymmetry": 0.1}, "C15": {"Vzz_1e21_V_per_m2": 3.08, "asymmetry": 0.06}, "C16": {"Vzz_1e21_V_per_m2": 3.01, "asymmetry": 0.09}, "C17": {"Vzz_1e21_V_per_m2": 2.75, "asymmetry": 0.22}, "C18": {"Vzz_1e21_V_per_m2": 5.29, "asymmetry": 0.03}, "C19": {"Vzz_1e21_V_per_m2": 3.19, "asymmetry": 0.07}, "C20": {"Vzz_1e21_V_per_m2": 0.85, "asymmetry": 0.49}, "C21": {"Vzz_1e21_V_per_m2": 1.38, "asymmetry": 0.16}, "H1": {"Vzz_1e21_V_per_m2": 2.78, "asymmetry": 0.02, "isotope": "2H", "quadrupole_coupling_size_MHz": 0.192, "highest_NQR_line_MHz": 0.145}, "H2": {"Vzz_1e21_V_per_m2": 2.8, "asymmetry": 0.03, "isotope": "2H", "quadrupole_coupling_size_MHz": 0.194, "highest_NQR_line_MHz": 0.147}, "H3": {"Vzz_1e21_V_per_m2": 2.88, "asymmetry": 0.03, "isotope": "2H", "quadrupole_coupling_size_MHz": 0.199, "highest_NQR_line_MHz": 0.151}, "H4": {"Vzz_1e21_V_per_m2": 2.87, "asymmetry": 0.07, "isotope": "2H", "quadrupole_coupling_size_MHz": 0.198, "highest_NQR_line_MHz": 0.152}, "H5": {"Vzz_1e21_V_per_m2": 2.82, "asymmetry": 0.06, "isotope": "2H", "quadrupole_coupling_size_MHz": 0.195, "highest_NQR_line_MHz": 0.149}, "H6": {"Vzz_1e21_V_per_m2": 2.84, "asymmetry": 0.06, "isotope": "2H", "quadrupole_coupling_size_MHz": 0.196, "highest_NQR_line_MHz": 0.15}, "H7": {"Vzz_1e21_V_per_m2": 2.82, "asymmetry": 0.02, "isotope": "2H", "quadrupole_coupling_size_MHz": 0.195, "highest_NQR_line_MHz": 0.147}, "H8": {"Vzz_1e21_V_per_m2": 2.82, "asymmetry": 0.07, "isotope": "2H", "quadrupole_coupling_size_MHz": 0.195, "highest_NQR_line_MHz": 0.15}, "H9": {"Vzz_1e21_V_per_m2": 2.86, "asymmetry": 0.06, "isotope": "2H", "quadrupole_coupling_size_MHz": 0.198, "highest_NQR_line_MHz": 0.151}, "H10": {"Vzz_1e21_V_per_m2": 2.82, "asymmetry": 0.02, "isotope": "2H", "quadrupole_coupling_size_MHz": 0.195, "highest_NQR_line_MHz": 0.147}, "H11": {"Vzz_1e21_V_per_m2": 3.22, "asymmetry": 0.2, "isotope": "2H", "quadrupole_coupling_size_MHz": 0.222, "highest_NQR_line_MHz": 0.178}, "H12": {"Vzz_1e21_V_per_m2": 2.76, "asymmetry": 0.02, "isotope": "2H", "quadrupole_coupling_size_MHz": 0.191, "highest_NQR_line_MHz": 0.144}, "H13": {"Vzz_1e21_V_per_m2": 2.88, "asymmetry": 0.07, "isotope": "2H", "quadrupole_coupling_size_MHz": 0.199, "highest_NQR_line_MHz": 0.153}, "H14": {"Vzz_1e21_V_per_m2": 2.84, "asymmetry": 0.05, "isotope": "2H", "quadrupole_coupling_size_MHz": 0.196, "highest_NQR_line_MHz": 0.149}, "H15": {"Vzz_1e21_V_per_m2": 2.9, "asymmetry": 0.06, "isotope": "2H", "quadrupole_coupling_size_MHz": 0.2, "highest_NQR_line_MHz": 0.153}, "H16": {"Vzz_1e21_V_per_m2": 2.82, "asymmetry": 0.02, "isotope": "2H", "quadrupole_coupling_size_MHz": 0.195, "highest_NQR_line_MHz": 0.147}, "H17": {"Vzz_1e21_V_per_m2": 2.75, "asymmetry": 0.03, "isotope": "2H", "quadrupole_coupling_size_MHz": 0.19, "highest_NQR_line_MHz": 0.144}, "H18": {"Vzz_1e21_V_per_m2": 2.86, "asymmetry": 0.06, "isotope": "2H", "quadrupole_coupling_size_MHz": 0.198, "highest_NQR_line_MHz": 0.151}, "H19": {"Vzz_1e21_V_per_m2": 2.82, "asymmetry": 0.04, "isotope": "2H", "quadrupole_coupling_size_MHz": 0.195, "highest_NQR_line_MHz": 0.148}, "H20": {"Vzz_1e21_V_per_m2": 2.78, "asymmetry": 0.03, "isotope": "2H", "quadrupole_coupling_size_MHz": 0.192, "highest_NQR_line_MHz": 0.146}, "H21": {"Vzz_1e21_V_per_m2": 2.8, "asymmetry": 0.03, "isotope": "2H", "quadrupole_coupling_size_MHz": 0.194, "highest_NQR_line_MHz": 0.147}, "H22": {"Vzz_1e21_V_per_m2": 2.79, "asymmetry": 0.04, "isotope": "2H", "quadrupole_coupling_size_MHz": 0.193, "highest_NQR_line_MHz": 0.147}, "H23": {"Vzz_1e21_V_per_m2": 2.79, "asymmetry": 0.03, "isotope": "2H", "quadrupole_coupling_size_MHz": 0.193, "highest_NQR_line_MHz": 0.146}, "O1": {"Vzz_1e21_V_per_m2": -24.3, "asymmetry": 0.89, "isotope": "17O", "quadrupole_coupling_size_MHz": 15.0, "highest_NQR_line_MHz": 4.04}, "O2": {"Vzz_1e21_V_per_m2": -14.0, "asymmetry": 0.27, "isotope": "17O", "quadrupole_coupling_size_MHz": 8.65, "highest_NQR_line_MHz": 2.56}, "O3": {"Vzz_1e21_V_per_m2": 16.0, "asymmetry": 0.42, "isotope": "17O", "quadrupole_coupling_size_MHz": 9.89, "highest_NQR_line_MHz": 2.87}, "O4": {"Vzz_1e21_V_per_m2": -14.8, "asymmetry": 0.13, "isotope": "17O", "quadrupole_coupling_size_MHz": 9.17, "highest_NQR_line_MHz": 2.74}, "O5": {"Vzz_1e21_V_per_m2": -18.1, "asymmetry": 0.31, "isotope": "17O", "quadrupole_coupling_size_MHz": 11.2, "highest_NQR_line_MHz": 3.3}, "N": {"Vzz_1e21_V_per_m2": -12.6, "asymmetry": 0.9, "Vzz_axis": "at 64° to the line to its nearest atom, an H", "isotope": "14N", "quadrupole_coupling_size_MHz": 6.25, "highest_NQR_line_MHz": 6.1}, "S": {"Vzz_1e21_V_per_m2": 18.3, "asymmetry": 0.98, "isotope": "33S", "quadrupole_coupling_size_MHz": 30.7, "highest_NQR_line_MHz": 17.6}}}, "structure": {"cell": {"a": 5.555, "b": 9.384, "c": 10.768, "alpha": 112.1, "beta": 97.53, "gamma": 104.64}, "sites": [["C", "1a", 0, 0, 0], ["C", "1a", 0.0095, 0.7587, 0.7593], ["C", "1a", 0.0002, 0.3363, 0.741], ["C", "1a", 0.0752, 0.7058, 0.532], ["C", "1a", 0.0936, 0.2794, 0.1884], ["C", "1a", 0.0934, 0.1037, 0.1569], ["C", "1a", 0.1742, 0.7744, 0.6746], ["C", "1a", 0.2661, 0.5417, 0.1777], ["C", "1a", 0.275, 0.3837, 0.1438], ["C", "1a", 0.4284, 0.6469, 0.1393], ["C", "1a", 0.451, 0.3327, 0.0705], ["C", "1a", 0.5086, 0.1264, 0.4174], ["C", "1a", 0.5544, 0.1564, 0.705], ["C", "1a", 0.6031, 0.595, 0.0665], ["C", "1a", 0.6149, 0.4392, 0.0333], ["C", "1a", 0.6509, 0.6042, 0.5595], ["C", "1a", 0.7478, 0.6726, 0.7023], ["C", "1a", 0.7785, 0.1852, 0.6409], ["C", "1a", 0.8139, 0.6214, 0.4746], ["C", "1a", 0.864, 0.0369, 0.5868], ["C", "1a", 0.9121, 0.0283, 0.2262], ["H", "1a", 0.0797, 0.3168, 0.8293], ["H", "1a", 0.1522, 0.3626, 0.6901], ["H", "1a", 0.1286, 0.5794, 0.2339], ["H", "1a", 0.2028, 0.7216, 0.4667], ["H", "1a", 0.3772, 0.8416, 0.7207], ["H", "1a", 0.4194, 0.7687, 0.1675], ["H", "1a", 0.3955, 0.0494, 0.6324], ["H", "1a", 0.4649, 0.2123, 0.0445], ["H", "1a", 0.4476, 0.5365, 0.5145], ["H", "1a", 0.4885, 0.2618, 0.7372], ["H", "1a", 0.6345, 0.2858, 0.3365], ["H", "1a", 0.6167, 0.1369, 0.7959], ["H", "1a", 0.6217, 0.6597, 0.769], ["H", "1a", 0.7322, 0.6761, 0.0359], ["H", "1a", 0.7541, 0.4008, 0.9789], ["H", "1a", 0.7046, 0.9293, 0.5147], ["H", "1a", 0.714, 0.0094, 0.1789], ["H", "1a", 0.7375, 0.5689, 0.3633], ["H", "1a", 0.9366, 0.9136, 0.2167], ["H", "1a", 0.9376, 0.0142, 0.6742], ["H", "1a", 0.9353, 0.4419, 0.7785], ["H", "1a", 0.9592, 0.1106, 0.3358], ["H", "1a", 1.0171, 0.0564, 0.5349], ["O", "1a", 0.3472, 0.0998, 0.196], ["O", "1a", 0.3795, 0.9891, 0.3917], ["O", "1a", 0.704, 0.2297, 0.5265], ["O", "1a", 0.8346, 0.0187, 0.929], ["O", "1a", 0.9405, 0.3283, 0.2493], ["N", "1a", 0.4676, 0.2083, 0.3357], ["S", "1a", 0.1481, 0.8474, 0.9397]], "relaxed_in": "r²SCAN+rVV10", "starting_structure": "a measured one from the Crystallography Open Database"}, "ground_state": {"method": "r²SCAN+rVV10", "program": "dft", "energy_above_hull_meV_per_atom": 218, "magnetic_order": "none"}, "notes_on_the_results": {"notes": ["By Löwdin's projections, N's p orbital along the axis of Vzz holds 1.68 electrons, and the two across it 1.09 each on average. These counts move charge from anions to cations, so they compare only between sites with like neighbours, and to about 0.03 electron. In our tests such counts followed large changes of a gradient, but not always those of about 10%.", "Where the asymmetry is near 1, Vzz's sign and axis say little."]}, "run_times": {"this_property": ["r²SCAN+rVV10 single point with electric field gradients (51 atoms, 96 k-points): 31 s on 16 vCPUs (AMD EPYC).", "r²SCAN+rVV10 single point (51 atoms, 96 k-points): 49 s on 16 vCPUs (AMD EPYC).", "Together these used 21 vCPU-minutes."]}}